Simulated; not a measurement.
{"formula": "Cs2K2TeO5", "space_group": "P4_2/mnm", "property": "dielectric response", "method": {"name": "r²SCAN perturbation theory, at 0 K", "program": "dft", "known_error": "In our tests against measurements, in r²SCAN, electronic permittivities of main-group and closed-shell compounds were typically 4% too high (65 crystals), and static ones under 20 were 4% off (85, mostly measured at room temperature)."}, "notes": ["The indices and the reflectance, at normal incidence, hold well below the gap and above the vibrations, and the polarisability is by Clausius and Mossotti's relation. A single permittivity is a mean over directions, and the single index and the reflectance follow from the mean electronic permittivity. The principal indices are listed lowest first, and the birefringence is their spread.", "Tensors have x along a and y in the plane of a and b, and a Born tensor is that of the atom at its site's listed position, with a row for each direction of the field. An element's sites are numbered in the structure's order.", "The listed frequencies are harmonic, at Γ and transverse, with each degenerate set given once. Stability away from Γ wasn't calculated.", "The values leave out spin–orbit coupling.", "The remaining notes are on the crystal's structure and ground state.", "The gap in r²SCAN is typically 20 to 30% too narrow, by our tests."], "values": {"static_permittivity": 9.01, "electronic_permittivity": 2.93, "ionic_permittivity": 6.08, "refractive_index": 1.71, "principal_refractive_indices": [1.696, 1.696, 1.743], "birefringence": 0.047, "reflectance_below_the_gap": 0.069, "electronic_polarisability_Å3_per_formula_unit": 18.9, "static_permittivity_tensor": [[9.42, 0, 0], [0, 9.42, 0], [0, 0, 8.18]], "electronic_permittivity_tensor": [[2.88, 0, 0], [0, 2.88, 0], [0, 0, 3.04]], "born_charges_e": [{"site": "Cs1", "mean": 1.31, "tensor": [[1.3, -0.07, 0], [0.07, 1.3, 0], [0, 0, 1.33]]}, {"site": "Cs2", "mean": 1.47, "tensor": [[1.38, 0.04, 0], [0.04, 1.38, 0], [0, 0, 1.64]]}, {"site": "K", "mean": 1.16, "tensor": [[1.15, -0.08, -0.14], [-0.08, 1.15, -0.14], [-0.1, -0.1, 1.17]]}, {"site": "Te", "mean": 3.78, "tensor": [[3.38, 0.19, 0], [0.19, 3.38, 0], [0, 0, 4.58]]}, {"site": "O1", "mean": -1.78, "tensor": [[-1.91, 0.57, 0], [0.57, -1.91, 0], [0, 0, -1.53]]}, {"site": "O2", "mean": -1.73, "tensor": [[-1.38, -0.28, 0], [-0.42, -2.22, 0], [0, 0, -1.6]]}, {"site": "O3", "mean": -1.82, "tensor": [[-1.43, 0.02, 0], [0.02, -1.43, 0], [-0.01, -0.01, -2.58]]}], "infrared_active_frequencies_cm-1": [49, 50, 52, 63, 75, 81, 95, 125, 139, 158, 160, 173, 175, 175, 200, 252, 351, 369, 378, 412, 572, 597, 661, 663, 692], "permittivity_that_each_adds": [0.64, 0.33, 0.16, 0.15, 2.0, 0.04, 0.5, 0.04, 0.13, 0.03, 0.15, 0.2, 0.22, 0.21, 0.16, 0.01, 0.33, 0.1, 0.21, 0.1, 0.01, 0.17, 0.17, 0.0, 0.04], "other_optical_frequencies_cm-1": [20, 44, 46, 50, 53, 55, 57, 59, 62, 74, 77, 80, 83, 84, 92, 102, 102, 113, 116, 119, 125, 133, 133, 139, 142, 150, 152, 155, 157, 160, 160, 167, 171, 180, 188, 191, 196, 206, 218, 232, 235, 361, 363, 371, 376, 388, 390, 394, 424, 430, 433, 435, 566, 598, 604, 609, 648, 658, 662, 668, 698, 705], "highest_polar_longitudinal_frequency_cm-1": 712}, "structure": {"cell": {"a": 9.178, "c": 9.624}, "sites": [["Cs", "4d", 0, 0.5, 0.25], ["Cs", "4f", 0.165, 0.165, 0], ["K", "8j", 0.3754, 0.3754, 0.2168], ["Te", "4g", 0.3098, 0.6902, 0], ["O", "4g", 0.1655, 0.8345, 0], ["O", "8i", 0.2314, 0.4992, 0], ["O", "8j", 0.1778, 0.1778, 0.3001]], "relaxed_in": "r²SCAN", "starting_structure": "a measured one from the Crystallography Open Database"}, "ground_state": {"method": "r²SCAN", "program": "dft", "energy_above_hull_meV_per_atom": 0, "magnetic_order": "none"}, "notes_on_the_results": {"notes": ["Of the 6.08 that the ions add to the mean permittivity, 2.00 comes from the vibration at 75 cm⁻¹ (kinetic energy 59% Cs, 22% Te and 14% O), 0.64 from that at 49 cm⁻¹ (72% Cs and 11% Te) and 0.50 from that at 95 cm⁻¹ (61% Cs, 16% Te, 13% K and 10% O). The polar vibrations' mean frequency, weighted by what each adds and taken over inverse squares, is 80 cm⁻¹.", "The lowest optical vibration's kinetic energy is 78% Cs and 12% O, and the highest one's 91% O.", "The structure's symmetry forbids piezoelectricity."]}, "run_times": {"this_property": ["r²SCAN DFPT Γ-point phonons, permittivity and Born charges with their ground state (40 atoms, 3×3×3 k-mesh, further k-points of its own for the field's response): 3.1 min on 16 vCPUs (Intel Xeon)."]}}